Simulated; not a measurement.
{"formula": "Ca2NAt", "space_group": "R-3m", "property": "refractive index and optical absorption", "method": {"name": "r²SCAN by independent particles, moved to HSE06's gap, without excitons, local fields, phonons or spin–orbit coupling", "program": "dft", "known_error": "In our test on PbTe, whose gap spin–orbit coupling nearly closes, this method falsely made it a solar cell of 28% efficiency."}, "notes": ["If p, d or f levels of At form a band edge, spin–orbit coupling mixes them, which can shrink the spread between polarisations.", "The onsets share the error of HSE06's gap. We have no test against measurement on compounds of Po or At, and in our tests on 56 of Tl, Pb or Bi, HSE06 without spin–orbit coupling missed the measured gap by 0.5 eV on average, and was usually too wide.", "The remaining notes are on the crystal's structure and ground state.", "Nearly all the compounds of At from which the hull is built are copies of like elements' compounds, so a missing competing phase is likelier than usual.", "Spin–orbit coupling, left out unless a result names it, is strong in At. In our r²SCAN tests it raised four astatides' formation energies by 0.2 eV per At atom, lowered KAtF₄'s by as much, and narrowed the astatides' gaps by up to 0.9 eV.", "The gap in r²SCAN is typically 20 to 30% too narrow, by our tests.", "With spin–orbit coupling a gap in r²SCAN is usually too narrow, so it needn't be nearer the real one than the gap without."], "caution": "Some of these results are doubtful; see the notes after them.", "values": {"refractive_index_at_long_wavelengths": 2.38, "electronic_permittivity": 5.66, "refractive_index_at_589_nm": 2.56, "refractive_index_at_589_nm_by_polarisation": {"across c": 2.54, "along c": 2.6}, "birefringence_at_long_wavelengths": 0.056, "birefringence_at_589_nm": 0.058, "abbe_number": null, "onset_of_direct_absorption_at_1_per_μm_eV": 2.66, "onset_above_band_gap_eV": 0.15, "onset_of_direct_absorption_at_10_per_μm_eV": 3.38, "direct_absorption_at_589_nm_per_μm": 0, "efficiency_of_an_ideal_solar_cell_0.5_μm_thick_by_direct_absorption_percent": 8.9}, "structure": {"cell": {"a": 3.851, "c": 22.293}, "sites": [["Ca", "6c", 0, 0, 0.2803], ["N", "3a", 0, 0, 0], ["At", "3b", 0, 0, 0.5]], "relaxed_in": "r²SCAN", "starting_structure": "a guess, made by putting other elements into another crystal's structure, with its cell estimated from like compounds, by learned potentials and a fit to DFT's volumes"}, "ground_state": {"method": "r²SCAN", "program": "dft", "energy_above_hull_meV_per_atom": 0, "magnetic_order": "none"}, "notes_on_the_results": {"notes": ["Spin–orbit coupling takes much of HSE06's gap, so this spectrum, which lacks it, may be far from the real one.", "Every transition is moved up by 0.20 eV, which makes the least direct gap 2.51 eV, as in HSE06. That is also its band gap.", "The transition across r²SCAN's least direct gap, at Γ, is allowed: its Kane energy 2|p|²/m is 3.62 eV, as a mean over polarisations (5.4 across c and 0.00 along c). That is summed over the 2 transitions within about 0.03 eV of the lowest.", "Some polarisation reaches 1 per μm at 2.58 eV, and at 3.13 eV all of them do, a spread of 0.55 eV. By axis, it is first reached at 2.58 eV across c and 3.13 eV along c.", "Up to 10 eV, the mean ε₂, smoothed by 0.1 eV, has peaks of 8.0 at 4.2 eV, 6.9 at 5.9 eV and 7.9 at 7.7 eV.", "The mean index rises by 0.1911 from 656 to 486 nm, for an Abbe number of 8.2, which doesn't count, since the crystal absorbs at or near those wavelengths.", "Sunlight (AM1.5G) offers 6.0 mA/cm² above the band gap of 2.51 eV, of which a film 500 nm thick on a mirror, with no reflection at its front, absorbs 4.4. With only the radiative loss of a perfect absorber with that gap, a film's efficiency would be 8.9%.", "Spin–orbit coupling, which is left out, narrows the least direct gap by 1.02 eV, and may move the onsets by as much. The absorption at 589 nm could then be much stronger. A solar cell's efficiency could be far from this one."]}, "run_times": {"this_property": ["HSE06 single point with band energies (4 atoms, 100 k-points, bands at 2 k-points): 17 s on 16 vCPUs (Intel Xeon).", "r²SCAN single point with independent-particle optics, 2 runs (4 atoms, 242 k-points): 12 s (1 k-point for the optics, 18 empty bands) and 9.3 min (29 empty bands, k·p interpolation between the k-points) on 4 vCPUs (Intel Xeon).", "Together these used 42 vCPU-minutes."]}}